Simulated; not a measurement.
{"fragment": "cyclo[C(CHCH2)CCHCHCH]", "formula": "C7H6", "face": "NiAl(100)", "about": "Part of a network of reactions for the thermal atomic layer deposition of NiAl on itself. The slab was cut from the crystal at rev-vdW-DF2's lattice (a = 2.881 Å), and is 8.6 Å thick, with its lowest 57% of atoms held and Al outermost. In rev-vdW-DF2 its surface energy is 26% above that of the lowest face that was tried, (110), at chemical potentials midway between those of the film's equilibria with its two neighbouring solids. In rev-vdW-DF2's tests of this slab with Cl, CO and an adatom, a finer k-mesh than the energies' moved an energy of adsorption by up to 0.02 eV (1.4%), a wider cell (where the site was the same) by 0.007 eV (0.4%), and more held layers by 0.03 eV (1.9%), where the percentages are of those energies' mean size.", "method": "Plane-wave PAW DFT. rev-vdW-DF2 made the structures and vibrations, from starts that learned potentials proposed, and r²SCAN+rVV10, optB88-vdW and RPBE are single points on those structures. optB88-vdW is close kin to rev-vdW-DF2, so their agreement shows little, and RPBE has no dispersion, so it binds large fragments too weakly. A star marks what is adsorbed. Each fragment is alone in its cell on a clean face, where a film that grows is crowded and rough. Energies are electronic, with no zero-point energy unless they say so. The slab is Al48Ni36, with its lowest 48 atoms held, in a cell of 1.00 nm² by 25 Å, with a dipole correction. Its k-mesh is 2×2 shifted for structures and 3×3 shifted for energies, which are extrapolated from a Gaussian smearing of 0.2 eV. Each energy had a search for lower electronic states. rev-vdW-DF2's also tested for a magnet, and the other methods have spin only where it found one. Free molecules and solids were relaxed in rev-vdW-DF2 too, in cells and meshes of their own, and each method has one cutoff for them and the slab. Atoms count as bonded within 1.22 times the sum of their covalent radii plus 0.1 Å, and hollows of different stacking aren't told apart. Wavenumbers are with the slab held still, so by the reduced mass the stretch of a bond to one of its atoms is too low, by up to about half where that atom is much the lighter.", "search": "The learned potential PET-MAD relaxed 112 starts, which were made by docking it at random sites. It then tried 96 changes to the lowest. Another learned potential relaxed 144 more starts. DFT relaxed 3 of the proposed structures.", "known_errors": ["Against 9 binding energies of H, O and small molecules on Ru, Rh and Ir, derived from measurements, the mean absolute error was 0.33 eV (29% of the mean size) in rev-vdW-DF2, 0.49 (43%) in r²SCAN+rVV10, 0.33 (29%) in optB88-vdW and 0.29 (25%) in RPBE. In rev-vdW-DF2, all of them were too strong. RPBE's error is mostly that of NH₃ and two alkanes, which it binds too weakly or not at all. In rev-vdW-DF2, 7 differences between them of over 0.2 eV (0.61 on average) were 25% off, and 100% had the right sign. So rev-vdW-DF2 missed our pass mark (0.2 eV and 25%, with differences under 50% off and 85% right in sign). Trends between faces are barely tested. No measured case had a halogen, a precursor or a large ligand, or was on Mo or a compound.", "A random 75 early fragments were searched again, about three times as hard and from another seed. In rev-vdW-DF2 that found a state over 0.1 eV lower (3% of a mean formation energy) in 6 of them, by at most 0.8 eV. The larger ones among them had had about 50 to 65 starts on PET-MAD, where later ones have 112."], "first_starts_that_became_something_else_on_PET-MAD": {"cyclo[C(CHCH2)CCCHCH]* + H*": 3, "cyclo[C(CHCH2)CCHCCH]* + H*": 3, "cyclo[C(CHCH2)CCHCHC]* + H*": 2, "cyclo[C(CCH2)CH(CHC)CH]* + H*": 1, "others": 1}, "formation_energy_eV": {"reaction": "7 CH4(g) → cyclo[C(CHCH2)CCHCHCH]* + 11 H2(g)", "rev-vdW-DF2": 5.89, "r²SCAN+rVV10": 6.81, "optB88-vdW": 5.75, "RPBE": 7.94, "range": "2.19 eV, 33% of their mean size (1.06 eV without RPBE)", "signs": "agree"}, "in_rev-vdW-DF2": {"bonded": "C to 1 Al (×4); C to 2 Al", "bonds_to_the_slab_Å": {"C1–Al(s)": [2.02], "C4–Al(s)": [2.1], "C6–Al(s)": [2.42], "C7–Al(s)": [2.05, 2.12], "C8–Al(s)": [2.23]}, "own_bonds_Å": {"C1–C4": 1.55, "C4–C6": 1.48, "C6–C7": 1.44, "C7–C8": 1.51, "C8–C10": 1.45, "C6–C12": 1.45, "C10–C12": 1.38}, "bader_charge_e": -2.86, "bader_charges_e": {"C1": -0.64, "C4": -0.53, "C6": -0.13, "C7": -1.01, "C8": -0.49, "C10": -0.05, "C12": -0.07}, "work_function_eV": {"clean": 4.22, "with_it": 4.04}, "largest_move_of_a_slab_atom_Å": 0.22, "poses_and_their_eV_above_it_on_the_structures_mesh": [["C to 1 Al (×4); C to 2 Al", 0.0], ["C to 1 Al (×6)", 0.11], ["C to 1 Al (×6)", 0.24]], "structure_Å": "C1 0.00 0.00 2.03; H2 -0.85 0.53 2.48; H3 0.21 -0.89 2.65; C4 1.22 0.95 1.98; H5 1.16 1.75 2.75; C6 2.54 0.28 2.11; C7 2.93 -0.97 1.51; C8 4.36 -1.21 1.95; H9 4.62 -2.23 2.27; C10 4.69 -0.12 2.85; H11 5.63 -0.03 3.38; C12 3.65 0.78 2.89; H13 3.63 1.72 3.44; Al(s) -0.59 -0.50 0.16; Al(s) 1.01 1.85 0.10; Al(s) 3.31 0.26 -0.18; Al(s) 1.93 -2.02 0.07; Al(s) 5.64 -1.26 0.12"}, "run_times": ["a search for a fragment's poses with the learned potential PET-MAD (97 atoms): 823 s on 16 vCPUs (Intel Xeon).", "relaxations with a learned potential, and not DFT (97 atoms): 26 s on one shared H100.", "rev-vdW-DF2 relaxation of a slab, 4 runs (84 to 97 atoms): 53 to 204 s each on 16 vCPUs (AMD EPYC, Intel Xeon).", "rev-vdW-DF2 single point on a slab, with a search for lower electronic states, 3 runs (84 to 97 atoms): 25 to 876 s each on 16 vCPUs (AMD EPYC, Intel Xeon).", "r²SCAN+rVV10 single point on a slab, with a search for lower electronic states, 2 runs (84 to 97 atoms): 116 to 214 s each on 16 vCPUs (AMD EPYC, Intel Xeon).", "optB88-vdW single point on a slab, with a search for lower electronic states, 2 runs (84 to 97 atoms): 37 to 60 s each on 16 vCPUs (AMD EPYC).", "RPBE single point on a slab, with a search for lower electronic states, 2 runs (84 to 97 atoms): 58 to 65 s each on 16 vCPUs (Intel Xeon).", "rev-vdW-DF2 force constants of an adsorbate by finite differences in the DFT code, 3 runs (97 atoms): 367 to 899 s each on 16 vCPUs (AMD EPYC, Intel Xeon)."]}